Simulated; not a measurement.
{"formula": "Cs2AgSbCl6", "space_group": "Fm-3m", "property": "relaxed structure and ground state", "method": {"name": "r²SCAN", "program": "ABINIT 10.8.3", "in_general": "The crystal is relaxed with density functional theory in ABINIT, a plane-wave PAW code, using r²SCAN, a meta-GGA functional, with spin. DFT starts from a learned potential's guess (PET-MAD or PET-OMat) where that lies near the starting structure, and from the starting structure too where the guess goes far. A few collinear magnetic orders are tried wherever a moment survives, and the relaxation keeps the starting symmetry unless such an order lowers it. All this is at 0 K, for perfectly ordered crystals, without zero-point energy, spin–orbit coupling, a Hubbard U or long-range dispersion forces. ABINIT's PAW files are the JTH set, which was made with PBE."}, "structure": {"cell": {"a": 10.716}, "sites": [["Cs", "8c", 0.25, 0.25, 0.25], ["Ag", "4a", 0, 0, 0], ["Sb", "4b", 0.5, 0.5, 0.5], ["Cl", "24e", 0.2523, 0, 0]], "relaxed_in": "r²SCAN", "starting_structure": "a measured one from the Crystallography Open Database", "before_relaxation": {"space_group": "Fm-3m", "cell": {"a": 10.664}, "sites": [["Cs", "8c", 0.25, 0.25, 0.25], ["Ag", "4a", 0, 0, 0], ["Sb", "4b", 0.5, 0.5, 0.5], ["Cl", "24e", 0.2537, 0, 0]]}}, "values": {"volume_Å3_per_atom": 30.76, "density_g_per_cm3": 3.82, "formation_energy_eV_per_atom": -1.517, "band_gap_eV": 1.62, "least_direct_gap_eV": 2.66, "magnetic_order": "none"}, "measured": ["Measured at 213 K: a = 10.664 Å (Tran et al., Materials Horizons, 2017; COD 1546185). The relaxed volume is 1.5% larger. In the measured cell, the relaxed fractional coordinates put every atom within 0.02 Å of its measured place."], "notes_on_the_results": {"notes": ["Relaxed Cs₂AgSbCl₆: space group Fm-3m, 10 atoms in the primitive cell, 30.76 Å³ per atom, 3.82 g/cm³", "Neighbours: Cs has 12 Cl at 3.79 Å [CsCl₁₂ cuboctahedron]. Ag has 6 Cl at 2.70 Å [AgCl₆ octahedron]. Sb has 6 Cl at 2.65 Å [SbCl₆ octahedron]. Cl has 1 Sb at 2.65 Å, 1 Ag at 2.70 Å (Sb–Cl–Ag 180°) and 4 Cs at 3.79 Å.", "Formation energy: −1.517 eV per atom, from bcc Cs (space group Im-3m), fcc Ag (space group Fm-3m), rhombohedral Sb (space group R-3m) and Cl₂ molecules.", "Magnetism: no moments survive from a start with parallel spins.", "Band gap (r²SCAN): 1.62 eV, indirect, from X to L. The least direct gap is 2.66 eV, at a point near k = (0.78, 0.44, 0.22). Here k is in the reciprocal axes of the conventional cell."]}, "run_times": {"this_calculation": ["ABINIT, r²SCAN single point, 2 runs (10 atoms): 2.0 min (4×4×4 k-mesh) and 2.1 min (16 k-points, spin-polarised, light settings) on 16 vCPUs.", "The learned potential PET-OMat, finite-difference Hessian to precondition DFT's relaxation (10 atoms): 8 s on 4 vCPUs (Intel Xeon).", "ABINIT, r²SCAN relaxation (10 atoms, 16 k-points, 3 steps): 3.7 min on 16 vCPUs (Intel Xeon).", "ABINIT, r²SCAN single point with band energies (10 atoms, 3×3×3 k-mesh, bands at 34 k-points): 3.9 min on 16 vCPUs (AMD EPYC).", "Together these used 3.1 vCPU-hours."]}}